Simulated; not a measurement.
{"formula": "Na3LiNp2N6", "space_group": "C2/m", "property": "effective masses", "method": {"name": "r²SCAN without spin–orbit coupling or phonons, as the bare bands' conductivity masses, averaged over each edge's carriers at 300 K", "program": "The DFT code and BoltzTraP2 26.3.1"}, "notes": ["A carrier's mass is the harmonic mean over directions.", "The distance to the next band is the least at one k-point, among the states within 0.1 eV of the edge.", "In reality an actinide's 5f bands are much changed by spin–orbit coupling and by correlation, which are left out, so the figures for any edge that is made of them are only a rough guide.", "Coordinates of k are in the reciprocal axes of the conventional cell.", "The remaining notes are on the crystal's structure and ground state.", "With spin–orbit coupling a gap in r²SCAN is usually too narrow, so it needn't be nearer the real one than the gap without."], "caution": "Some of these results are doubtful; see the notes after them.", "structure": {"cell": {"a": 6.071, "b": 9.658, "c": 6.007, "beta": 112.73}, "sites": [["Na", "2a", 0, 0, 0], ["Na", "4g", 0, 0.3439, 0], ["Li", "2d", 0, 0.5, 0.5], ["Np", "4h", 0, 0.1707, 0.5], ["N", "4i", 0.1858, 0, 0.7006], ["N", "8j", 0.2341, 0.311, 0.6881]], "relaxed_in": "r²SCAN", "starting_structure": "a calculated one from the Alexandria database"}, "values": {"electron_mass_mₑ": 4.3, "electron_masses_by_direction_mₑ": {"along b": 3.1, "at 5° from a": 3.6, "at 5° from the normal to the ab plane": 9.9}, "electron_density_of_states_mass_mₑ": 4.1, "effective_density_of_conduction_states_at_300_K_per_cm3": 2.1e+20, "conduction_bottom_at": "zone-boundary point k = (0, 0, 0.5)", "distance_to_the_next_conduction_band_eV": 0.27, "hole_mass_mₑ": 2.1, "hole_masses_by_direction_mₑ": {"at 8° from the normal to the bc plane": 1.4, "along b": 2.1, "at 8° from c": 4.3}, "hole_density_of_states_mass_mₑ": 3.4, "effective_density_of_valence_states_at_300_K_per_cm3": 1.6e+20, "valence_top_at": "near k = (0.6, 0, −0.27)", "distance_to_the_next_valence_band_eV": 0.16}, "ground_state": {"method": "r²SCAN", "program": "dft", "energy_above_hull_meV_per_atom": 94, "magnetic_order": "none"}, "notes_on_the_results": {"notes": ["The gap of these bands, 0.74 eV, is well under HSE06's with spin–orbit coupling, 1.66, so their edges may be other states than the real ones, or have other shapes.", "The remaining notes are on the crystal's structure and ground state.", "At its size, the gap in r²SCAN is typically 20 to 40% too narrow, by our tests, and can be under half the real one."], "on_the_method": {"known_error": "We have no test on bands as narrow as its electrons', whose masses depend strongly on the functional, and whose real carriers often hop as small polarons."}}, "run_times": {"this_property": ["r²SCAN single point with band energies, 5 runs (12 atoms, 150 k-points): from 9 s (bands at 284 k-points) to 25 s (bands at 253 k-points) on 16 vCPUs, summing to 65 s.", "r²SCAN single point with band energies (12 atoms, 150 k-points, bands at 1 k-point): 26 s on 4 vCPUs (Intel Xeon).", "BoltzTraP2, band interpolation and Boltzmann transport (12 atoms, 6 bands, 585 irreducible k-points): 8 s on 4 vCPUs (AMD EPYC).", "Together these used 20 vCPU-minutes."]}}